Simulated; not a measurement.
{"formula": "C9H5CrFO3", "space_group": "P2_1/c", "property": "orbital make-up of the electronic states", "method": {"name": "r²SCAN+rVV10, with Löwdin's projections of the states", "program": "our DFT code", "known_error": "In our tests on 61 crystals, our DFT code and VASP agreed within 0.05 eV on a centre and 1 point on a share nine times in ten, but another choice of orbitals often changes a share by 10 to 60% of itself, and typically moves a centre by 0.1 eV, or by 0.3 for an early metal's d and 0.7 for a metal's p."}, "notes": ["Our DFT code projects the states on free atoms' orbitals, made orthogonal by Löwdin's method, and our own script averages over energy, so counts and shares are approximate.", "A shell's centre is the mean energy of the middle 80% of its filled states, over all its element's atoms, and its marks are the means around their 10% and 90% points. Its count includes its share of the bonds, so a formally empty shell has one too.", "Energies are from the valence-band top, and states are counted down to −12 eV. A shell may have gaps between its marks, so its centre is a mean and needn't be a level. Weight in a distant band can pull a mark far out, and the centre too.", "The shares of the highest filled and the lowest empty state are means over any states that are degenerate with them. Those within 0.3 eV can differ, since a flatter band nearby can outweigh that state.", "The rest of the states lies in shells that aren't named, such as most elements' outer s, or in no orbital, as between the atoms. Most metals' empty p shells aren't projected on, so their neighbours' counts and shares take in part of that weight.", "The remaining notes are on the crystal's structure and ground state.", "In a crystal of molecules, the gap in r²SCAN+rVV10 was typically 35 to 45% narrower than by G₀W₀ in our tests."], "caution": "Some of these results are doubtful; see the notes after them.", "values": {"filled_shells": {"Cr 3d": {"electrons_per_atom": 5.3, "centre_eV": -1.32, "lower_mark_eV": -5.8, "upper_mark_eV": 0.0}, "H 1s": {"electrons_per_atom": 0.7, "centre_eV": -6.83, "lower_mark_eV": -10.8, "upper_mark_eV": -4.1}, "C 2p": {"electrons_per_atom": 2.6, "centre_eV": -5.75, "lower_mark_eV": -9.9, "upper_mark_eV": -2.3}, "O 2p": {"electrons_per_atom": 4.5, "centre_eV": -5.97, "lower_mark_eV": -8.8, "upper_mark_eV": -2.7}, "F 2p": {"electrons_per_atom": 5.3, "centre_eV": -6.75, "lower_mark_eV": -10.2, "upper_mark_eV": -3.8}}, "shares_within_0.3_eV_of_the_valence_band_top_percent": {"Cr 3d": 59, "C 2p": 20, "O 2p": 19, "the rest": 2}, "shares_within_0.3_eV_of_the_conduction_band_bottom_percent": {"C 2p": 85, "O 2p": 5, "Cr 3d": 3, "the rest": 6}, "shares_of_the_highest_filled_state_percent": {"Cr 3d": 57, "C 2p": 22, "O 2p": 19, "F 2p": 1, "the rest": 2}, "shares_of_the_lowest_empty_state_percent": {"C 2p": 84, "O 2p": 6, "Cr 3d": 4, "the rest": 6}}, "structure": {"cell": {"a": 6.309, "b": 10.892, "c": 12.384, "beta": 102.13}, "sites": [["Cr", "4e", 0.0104, 0.2452, 0.3948], ["H", "4e", 0.1266, 0.6631, 0.8985], ["H", "4e", 0.2321, 0.5205, 0.0598], ["H", "4e", 0.2663, 0.5254, 0.6159], ["H", "4e", 0.3558, 0.6064, 0.2491], ["H", "4e", 0.3721, 0.6679, 0.7774], ["C", "4e", 0.1275, 0.1616, 0.8004], ["C", "4e", 0.1568, 0.1157, 0.3539], ["C", "4e", 0.1856, 0.6978, 0.981], ["C", "4e", 0.1995, 0.6745, 0.4995], ["C", "4e", 0.2447, 0.6189, 0.0718], ["C", "4e", 0.2401, 0.2154, 0.004], ["C", "4e", 0.264, 0.6239, 0.6045], ["C", "4e", 0.3154, 0.6675, 0.1792], ["C", "4e", 0.3225, 0.7053, 0.6952], ["O", "4e", 0.2051, 0.1034, 0.7404], ["O", "4e", 0.2508, 0.0339, 0.3261], ["O", "4e", 0.3817, 0.1874, 0.0759], ["F", "4e", 0.1431, 0.5998, 0.4124]], "relaxed_in": "r²SCAN+rVV10", "starting_structure": "a measured one from the Crystallography Open Database"}, "ground_state": {"method": "r²SCAN+rVV10", "program": "our DFT code", "energy_above_hull_meV_per_atom": 417, "magnetic_order": "none"}, "notes_on_the_results": {"notes": ["What a shell has below the lowest energy that is counted, as in the 2s bands of N, O and F, is left out, so its count can be short. That limit may run through a band here, so the marks and centres of H 1s and F 2p may depend on it.", "The remaining notes are on the crystal's structure and ground state.", "Its volume ends 5% smaller than in the measured structure from which it began. The calculation leaves out thermal and zero-point expansion."]}, "run_times": {"this_property": ["Our DFT code, r²SCAN+rVV10 single point with density of states (76 atoms, 36 k-points, 225-point k-mesh for the density of states): 7.7 min on 16 vCPUs (Intel Xeon)."]}}